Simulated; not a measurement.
{"formula": "SrMgAu2Al2", "space_group": "P-3m1", "property": "orbital make-up of the electronic states", "method": {"name": "r²SCAN, with Löwdin's projections of the states", "program": "our DFT code", "known_error": "In our tests on 61 crystals, our DFT code and VASP agreed within 0.05 eV on a centre and 1 point on a share nine times in ten, but another choice of orbitals often changes a share by 10 to 60% of itself, and typically moves a centre by 0.1 eV, or by 0.3 for an early metal's d and 0.7 for a metal's p."}, "notes": ["Our DFT code projects the states on free atoms' orbitals, made orthogonal by Löwdin's method, and our own script averages over energy, so counts and shares are approximate.", "A shell's centre is the mean energy of the middle 80% of its filled states, over all its element's atoms, and its marks are the means around their 10% and 90% points. Its count includes its share of the bonds, so a formally empty shell has one too.", "Energies are from the Fermi level, and states are counted down to −12 eV, or −17 for Al 3p. A shell may have gaps between its marks, so its centre is a mean and needn't be a level. Weight in a distant band can pull a mark far out, and the centre too.", "Densities of states are of both spins, and are converged to about 5%, except beside narrow peaks and in dips. Those at the Fermi level are averaged over about 0.1 eV, so beside a steep edge they take in its tail.", "The rest of the states lies in shells that aren't named, such as most elements' outer s, or in no orbital, as between the atoms. Most metals' empty p shells aren't projected on, so their neighbours' counts and shares take in part of that weight.", "The empty d shell of Sr is projected on for the shares, and not for the counts.", "The d shell of Sr is wide enough to take in part of the neighbours' states, so its weight at the Fermi level can be too high.", "These states are calculated without spin–orbit coupling, which would split Au 5d."], "values": {"filled_shells": {"Au 5d": {"electrons_per_atom": 9.7, "centre_eV": -5.41, "lower_mark_eV": -6.4, "upper_mark_eV": -4.4}, "Al 3p": {"electrons_per_atom": 2.8, "centre_eV": -2.87, "lower_mark_eV": -6.7, "upper_mark_eV": -0.4}}, "states_at_the_fermi_level_per_eV_per_atom": 0.29, "mean_states_per_eV_per_atom_in_ranges_from_the_fermi_level": {"−1.5 to 0 eV": 0.39, "−0.3 to 0 eV": 0.34, "0 to 0.3 eV": 0.31, "0 to 1.5 eV": 0.34}, "shares_at_the_fermi_level_percent": {"Al 3p": 52, "Sr 4d": 21, "Au 5d": 7, "the rest": 20}, "states_at_the_fermi_level_per_eV_per_atom_of_its_element": {"Sr 4d": 0.37, "Au 5d": 0.059, "Al 3p": 0.46}}, "structure": {"cell": {"a": 4.46, "c": 7.552}, "sites": [["Sr", "1a", 0, 0, 0], ["Mg", "1b", 0, 0, 0.5], ["Au", "2d", "1/3", "2/3", 0.3107], ["Al", "2d", "1/3", "2/3", 0.6834]], "relaxed_in": "r²SCAN", "starting_structure": "a calculated one from the Alexandria database"}, "ground_state": {"method": "r²SCAN", "program": "our DFT code", "energy_above_hull_meV_per_atom": 0, "magnetic_order": "none"}, "notes_on_the_results": {"notes": ["Within 1.5 eV of the Fermi level the density of states, per eV and atom and averaged over about 0.1 eV, is highest (0.44) at −0.70 eV. Within 1.5 eV of the Fermi level it is lowest (0.29) at +0.05 eV."]}, "run_times": {"this_property": ["Our DFT code, r²SCAN single point with density of states, 2 runs (6 atoms, 405 k-points, 2,601-point k-mesh for the density of states): 8 to 10 s each on 16 vCPUs (AMD EPYC).", "Of these, the runs added for the analysis of the shells (methods run: r²SCAN) used 2.7 vCPU-minutes.", "Of these, the runs added for the analysis of the Fermi level (methods run: r²SCAN) used 2.1 vCPU-minutes.", "A calculation may also rest on runs that weren't added for it."]}}